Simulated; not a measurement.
{"formula": "CuZnP2O7", "space_group": "C2", "property": "piezoelectric response", "method": {"name": "r²SCAN, from the Berry phases and stresses of strained cells, the Born charges and the vibrations at Γ, at 0 K", "program": "dft", "known_error": "In our tests of r²SCAN on three crystals like wurtzite, d₃₃ was 2 to 20% from the measured one, and a soft crystal's coefficients, or those whose electrons' and atoms' parts largely cancel, can be much further off; none of those tests was on a magnet."}, "notes": ["The coefficients are the independent ones of one domain, in Voigt's notation, with x along a and y in the plane of a and b. e is for a held strain, and d for a free crystal. Both change sign in the inverted crystal.", "The remaining notes are on the crystal's structure and ground state.", "r²SCAN can choose the wrong magnetic order, or give one to a crystal that really has none."], "caution": "Some of these results are doubtful; see the notes after them.", "structure": {"cell": {"a": 6.716, "b": 8.197, "c": 4.542, "beta": 107.5}, "sites": [["Cu", "2a", 0, 0, 0], ["Zn", "2a", 0, 0.6211, 0], ["P", "4c", 0.2077, 0.3075, 0.4075], ["O", "2b", 0, 0.2934, 0.5], ["O", "4c", 0.1181, 0.8123, 0.2824], ["O", "4c", 0.2175, 0.1541, 0.2217], ["O", "4c", 0.207, 0.4616, 0.227]], "relaxed_in": "r²SCAN", "starting_structure": "a calculated one from the Materials Project"}, "values": {"largest_longitudinal_e_C_per_m2": null, "largest_longitudinal_d_pC_per_N": null, "largest_shear_d_pC_per_N": null, "size_of_hydrostatic_d_pC_per_N": null, "largest_longitudinal_g_mV_m_per_N": null, "largest_thickness_coupling_k2_percent": null, "largest_shear_thickness_coupling_k2_percent": null, "largest_clamped_film_e31f_C_per_m2": null, "largest_harvesting_figure_GPa": null, "e_C_per_m2": null, "d_pC_per_N": null}, "ground_state": {"method": "r²SCAN", "program": "dft", "energy_above_hull_meV_per_atom": 15, "magnetic_order": "antiferromagnetic"}, "notes_on_the_results": {"notes": ["No reliable coefficients were found. With the atoms free, the lowest eigenvalue of the elastic constants, which counts a shear's constant twice, is −2437.2 GPa, and still −466.5 GPa with the vibrations and strains stiffened by their likely error, so in this method the structure is mechanically unstable. The lowest eigenvalue belongs to a strain in the proportions ε₄ = 0.5, ε₆ = 1, with x along a and y in the plane of a and b. What the strained cells gave in r²SCAN follows. Those numbers are for a cell that is held in this shape, and don't count as results. Elastic constants, with the atoms free and no field: C₁₁ = 159, C₁₂ = 63.8, C₁₃ = 89.9, C₂₂ = 261, C₂₃ = 134, C₃₃ = 227, C₄₄ = −227, C₅₅ = 69.1, C₆₆ = −935, C₁₅ = 28.3, C₂₅ = 28.4, C₃₅ = 47.8 and C₄₆ = −530 GPa. Piezoelectric stress coefficients, with x along a and y in the plane of a and b: e₁₄ = −30.51, e₁₆ = −53.65, e₂₁ = −0.23, e₂₂ = 0.30, e₂₃ = 0.10, e₂₅ = 0.11, e₃₄ = 24.61 and e₃₆ = 42.95 C/m².", "The lowest vibration at Γ, at 12 cm⁻¹, is too near zero to tell whether the crystal would distort.", "The remaining notes are on the crystal's structure and ground state.", "The crystal lies 15 meV per atom above another structure of this formula, one from the Materials Project in space group P-1.", "Without a U, the gap in r²SCAN of a compound with moments on an open d shell can be several times too narrow."]}, "run_times": {"this_property": ["r²SCAN finite-difference Γ-point phonons with their ground state (22 atoms, 60 k-points, spin-polarised): 4.5 min on 16 vCPUs (AMD EPYC).", "r²SCAN single point with Berry-phase polarisation, 43 runs (22 atoms, spin-polarised): from 17 s to 54 s (both of those: 140 k-points) on 16 vCPUs, summing to 21 min.", "HSE06 single point (22 atoms, 20 k-points, spin-polarised): 35 s on 16 vCPUs (AMD EPYC).", "HSE06 DFPT permittivity and Born charges with their ground state (22 atoms, 20 k-points, further k-points of its own for the field's response, spin-polarised): 2.7 min on 32 vCPUs (AMD EPYC).", "Together these used 8.3 vCPU-hours."]}}